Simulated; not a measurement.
{"formula": "Mg3AuBi", "space_group": "P2_1/m", "property": "relaxed structure and formation energy", "method": {"name": "r²SCAN", "program": "dft", "known_error": "On compounds other than oxides and halides in our tests, it missed measured formation enthalpies by 0.06 eV per atom and volumes by 1.6% on average. Its competing phases and elements may have used any of our builds. Put on one zero, their energies agreed within 0.13 meV per atom in nine of ten, but about one magnetic run in fifty ended in another state."}, "notes": ["A learned potential took the relaxation's first steps, and DFT finished it. No distortion of lower symmetry was looked for, except any that an order of spins or orbitals brings, so the crystal may be unstable against one.", "The values with spin–orbit coupling rest on a further run, with no atom moved. All the others leave it out.", "The hull is built from a list of measured and predicted phases of these elements, in the same method. Most of those were relaxed by a learned potential and then loosely by DFT, which in a few left the potential's cell as it was.", "In our tests the cohesive energies of 22 transition metals missed by 0.4 eV per atom on average, and a compound carries its elements' errors in proportion.", "Without spin–orbit coupling, which lowers free atoms of Tl, Pb, Bi and Po, the cohesive energy is too high.", "The states at the Fermi level are averaged over about 0.1 eV.", "A label such as Mg1 counts that element's sites, in the structure's order.", "The formation energy is relative to hcp Mg, fcc Au and rhombohedral Bi.", "Our list of phases has no other structure of this formula, so none was compared."], "values": {"formation_energy_eV_per_atom": -0.346, "energy_above_hull_meV_per_atom": 94, "cohesive_energy_eV_per_atom": 2.51, "band_gap_eV": 0.0, "states_at_fermi_level_per_eV_per_atom": 0.31, "unenhanced_sommerfeld_coefficient_mJ_per_K2_per_mol_of_atoms": 0.73, "density_g_per_cm3": 6.81, "volume_Å3_per_atom": 23.35, "magnetic_order": "none", "formation_energy_with_spin_orbit_eV_per_atom": -0.344, "band_gap_with_spin_orbit_eV": 0.0, "states_at_fermi_level_with_spin_orbit_per_eV_per_atom": 0.3, "dimensions_of_bonding": 3, "is_polar": false, "nearest_neighbours_Å": {"Mg–Au": 2.59, "Mg–Bi": 2.97}, "neighbours": {"Mg1": "3 Au (2 at 2.76 and 1 at 2.94 Å), 3 Bi (2 at 3.19 and 1 at 3.43 Å) and 4 Mg (1 at 3.20, 2 at 3.29 and 1 at 3.56 Å)", "Mg2": "1 Au at 2.59 Å, 3 Bi (2 at 2.97 and 1 at 3.18 Å) and 8 Mg at 3.21 to 3.56 Å [distorted cuboctahedron]", "Mg3": "3 Au (2 at 2.82 and 1 at 2.84 Å), 3 Bi (1 at 3.12 and 2 at 3.28 Å) and 4 Mg (1 at 3.20, 2 at 3.41 and 1 at 3.43 Å)", "Au": "7 Mg at 2.59 to 2.94 Å and 2 Au at 2.83 Å", "Bi": "9 Mg at 2.97 to 3.43 Å"}, "shortest_distances_of_other_pairs_Å": {"Au–Bi": 3.71}, "lowest_mixture_of_other_formulas": [{"formula": "Mg3Bi2", "space_group": "Ia-3", "share_of_atoms": 0.5, "formation_energy_eV_per_atom": -0.324, "structure_is_from": "the Materials Project"}, {"formula": "Mg5Au3", "space_group": "I4/mcm", "share_of_atoms": 0.4, "formation_energy_eV_per_atom": -0.542, "structure_is_from": "Alexandria"}, {"formula": "MgAu", "space_group": "Pm-3m", "share_of_atoms": 0.1, "formation_energy_eV_per_atom": -0.61, "structure_is_from": "the Materials Project"}], "energy_above_that_mixture_meV_per_atom": 94}, "structure": {"cell": {"a": 7.361, "b": 4.397, "c": 7.717, "beta": 110.82}, "sites": [["Mg", "2e", 0.021, 0.25, 0.2197], ["Mg", "2e", 0.3301, 0.25, 0.9539], ["Mg", "2e", 0.6815, 0.25, 0.3877], ["Au", "2e", 0.0807, 0.25, 0.6176], ["Bi", "2e", 0.667, 0.25, 0.7865]], "relaxed_in": "r²SCAN", "before_relaxation": {"source": "a calculated one from the Alexandria database", "space_group": "P2_1/m", "cell": {"a": 7.4, "b": 4.511, "c": 7.662, "beta": 110.69}, "sites": [["Mg", "2e", 0.0164, 0.25, 0.2132], ["Mg", "2e", 0.3334, 0.25, 0.9571], ["Mg", "2e", 0.6826, 0.25, 0.3833], ["Au", "2e", 0.081, 0.25, 0.6171], ["Bi", "2e", 0.6706, 0.25, 0.7853]]}}, "notes_on_the_results": {"notes": ["No moments survive from a start with parallel spins."]}, "run_times": {"relaxation_and_ground_state": ["The learned potential PET-MAD, first guess at the structure, which DFT may not use (10 atoms): 17 s on 4 vCPUs (AMD EPYC).", "r²SCAN single point, 2 runs (10 atoms): 11 s (140 k-points, light settings) and 18 s (50 k-points, spin-polarised) on 4 vCPUs (AMD EPYC).", "r²SCAN single point, 2 runs (10 atoms): 9 s (140 k-points, spin-polarised, light settings) and 11 s (384 k-points) on 16 vCPUs (AMD EPYC).", "r²SCAN relaxation, 2 runs (10 atoms): 15 s (168 k-points, 7 steps) and 24 s (384 k-points, 6 steps) on 16 vCPUs (AMD EPYC).", "r²SCAN single point with band energies (10 atoms, 200 k-points, bands at 281 k-points): 13 s on 16 vCPUs (AMD EPYC).", "r²SCAN single point with density of states (10 atoms, 80 k-points, 640-point k-mesh for the density of states): 9 s on 16 vCPUs (AMD EPYC).", "r²SCAN+SOC single point with density of states (10 atoms, 80 k-points, 640-point k-mesh for the density of states): 36 s on 16 vCPUs (AMD EPYC).", "Together these used 34 vCPU-minutes."]}}